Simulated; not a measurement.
{"material": "amorphous Bi₆₁Al₁₅Ti₁₃Ge₁₁ oxide", "family": "optical oxide films and glasses", "design": {"base": "Bi", "second": "Ge", "second_percent": 11, "third": "Ti", "third_percent": 13, "fourth": "Al", "fourth_percent": 15}, "nominal_atomic_percent": {"Al": 5.73, "Bi": 23.28, "Ge": 4.2, "O": 61.83, "Ti": 4.96}, "method": "One cell of this glass, which learned potentials quenched from the melt and DFT then relaxed. One cell's values scatter about the glass's. Springs kept the hot anions from pairing. So fast a quench leaves more disorder than a real glass has, and the composition may really crystallise or unmix. VASP then calculated the cells in r²SCAN+rVV10 at one k-point, without spin. A cell counts as relaxed if no force is over 0.15 eV/Å. A learned potential proposes how the ions follow a strain or a field, and directions in which it slides are pinned. That can leave one cell's modulus a fifth too high. The moduli are Voigt's averages, an upper bound. Neighbours are counted within 1.32 times the cation's usual distance to its three nearest anions, and their means are over the cations. The mean bond length averages each kind of bond's median. The formation energy is from the elements' crystals and molecules, whose runs had their own cutoff and k-meshes, with no correction. The electrons' responses are plain r²SCAN's. The spectrum is of independent electrons on a finer mesh, with the empty bands raised by HSE06's shift. Tauc's line is fitted where α is 30,000 to 200,000 per cm, and no gap is given where it ends well below the cells' lowest transitions. The index is at 633 nm, from ε∞ in a finite field, with that spectrum's dispersion.", "check_against_measurements": {"summary": "Against measurements on dense films and bulk glasses of oxides and oxynitrides, this method's mean error, and its root-mean-square error in a change, were: density 1% low and 5% (45 cases); Young's modulus 18% low and 21% (29 cases); index 1% high and 3% (34 cases); dielectric constant κ 3% low and 37% (76 cases); Tauc gap 13% low and 23% (31 cases, and 1 with no value). Over amorphous materials of all sorts, they were 1% high and 2% for 50 bond lengths, and 1% high and 13% for 53 coordination numbers. No formation energy or thermal conductivity was compared.", "properties": {"density": {"bar": "met", "least_change_taken_as_resolved": "12%"}, "Young's modulus": {"bar": "missed, with an error in a change of 21% (23% among films), against a bar of 11% and 64% for predicting no change", "least_change_taken_as_resolved": "26%"}, "refractive index": {"bar": "missed, with an error in a change of 4.1% among films, against a bar of 3.5% and 19% for predicting no change", "least_change_taken_as_resolved": "7%"}, "dielectric constant κ": {"bar": "missed, with an error in a change of 37% (45% among films), against a bar of 15% and 90% for predicting no change", "least_change_taken_as_resolved": "57%"}, "Tauc gap": {"bar": "missed, with an error in a change of 23%, against a bar of 9% and 39% for predicting no change", "least_change_taken_as_resolved": "26%"}, "mean bond length": {"bar": "missed, with an error in a change of 2.7% among films, against a bar of 2% and 22% for predicting no change", "least_change_taken_as_resolved": "4%"}, "mean coordination number": {"bar": "missed, with an error in a change of 13% (15% among films), against a bar of 10% and 69% for predicting no change", "least_change_taken_as_resolved": "17%"}}}, "atoms_in_the_cell": {"Al": 6, "Bi": 22, "Ge": 4, "O": 60, "Ti": 5}, "density_g_per_cm3": 7.105, "youngs_modulus_gpa": 65.168, "mean_coordination": 5.189, "mean_bond_length_angstrom": 2.155, "formation_energy_ev_per_atom": -1.985, "bulk_modulus_gpa": 55.377, "shear_modulus_gpa": 24.99, "failures": [], "structure_from_the_learned_potential": {"cubic_cell_side_angstrom": 11.425, "positions_angstrom": {"Al": [[9.447, 5.585, 7.706], [4.831, 2.503, 8.655], [9.68, 3.31, 1.561], [10.424, 7.485, 5.401], [9.893, 10.409, 5.558], [4.962, 0.049, 3.097]], "Bi": [[4.046, 10.99, 0.075], [1.77, 2.292, 1.76], [8.66, 0.444, 2.838], [8.843, 4.414, 4.422], [7.484, 2.344, 10.704], [7.02, 8.282, 6.582], [10.315, 9.034, 8.536], [1.786, 7.949, 11.208], [10.875, 3.946, 9.948], [2.098, 0.84, 4.969], [4.6, 10.64, 7.934], [4.412, 5.711, 0.545], [5.346, 3.124, 2.41], [2.249, 4.255, 5.774], [10.617, 0.387, 11.143], [0.707, 5.785, 2.678], [6.393, 1.0, 5.648], [2.261, 7.972, 5.846], [9.665, 7.909, 1.829], [9.869, 2.068, 6.834], [6.158, 4.659, 7.08], [7.641, 6.526, 9.987]], "Ge": [[4.255, 7.4, 8.793], [3.658, 8.437, 2.48], [6.499, 9.019, 1.569], [2.465, 1.837, 10.054]], "O": [[4.126, 7.442, 3.934], [0.112, 6.963, 0.997], [3.674, 8.587, 9.934], [2.052, 2.844, 4.156], [7.68, 5.967, 7.815], [10.675, 1.799, 9.576], [0.533, 10.119, 9.282], [2.838, 6.999, 1.554], [8.946, 3.743, 11.402], [4.919, 9.771, 2.802], [6.236, 10.875, 9.321], [6.149, 3.333, 0.527], [4.211, 0.894, 1.748], [0.858, 4.798, 8.282], [2.223, 0.845, 8.667], [7.516, 3.461, 5.946], [4.247, 4.7, 5.065], [4.94, 8.301, 7.433], [2.611, 5.956, 10.593], [1.962, 0.865, 0.022], [0.532, 1.375, 6.65], [11.234, 10.368, 4.405], [9.66, 3.902, 8.158], [7.58, 8.35, 0.137], [5.394, 6.27, 9.484], [1.568, 6.06, 4.922], [9.774, 6.007, 6.053], [6.375, 3.318, 8.806], [6.497, 6.473, 5.321], [2.109, 8.907, 3.629], [1.85, 3.419, 10.353], [11.062, 2.267, 1.158], [2.074, 10.372, 6.736], [7.486, 8.433, 8.971], [4.947, 1.332, 7.359], [10.763, 7.272, 3.654], [3.6, 3.7, 8.237], [5.198, 7.82, 1.436], [4.366, 0.68, 4.621], [6.237, 10.411, 0.471], [5.839, 5.258, 2.674], [6.127, 10.414, 6.386], [9.218, 8.784, 5.614], [2.738, 9.525, 1.219], [10.378, 3.274, 5.207], [1.473, 0.343, 2.826], [10.911, 9.632, 1.717], [2.989, 6.486, 7.933], [9.129, 10.371, 9.955], [10.485, 10.719, 7.197], [4.24, 1.761, 10.146], [8.813, 0.317, 5.173], [0.267, 8.087, 6.457], [6.622, 0.592, 3.285], [8.595, 2.648, 2.818], [7.822, 9.22, 2.69], [3.575, 3.987, 1.601], [9.793, 6.459, 9.211], [10.261, 4.743, 2.407], [8.652, 0.885, 0.557]], "Ti": [[5.172, 6.008, 4.186], [7.394, 9.845, 10.247], [0.947, 11.257, 7.772], [2.435, 4.919, 9.006], [0.785, 10.057, 2.953]]}}, "structure_relaxed_by_dft": {"cubic_cell_side_angstrom": 11.346, "positions_angstrom": {"Al": [[9.418, 5.562, 7.661], [4.841, 2.579, 8.643], [9.582, 3.298, 1.52], [10.379, 7.45, 5.393], [9.795, 10.369, 5.559], [4.883, 0.016, 3.122]], "Bi": [[4.0, 10.9, 0.051], [1.786, 2.263, 1.745], [8.604, 0.406, 2.773], [8.821, 4.385, 4.374], [7.388, 2.287, 10.611], [6.976, 8.226, 6.562], [10.261, 8.944, 8.479], [1.721, 7.92, 11.094], [10.806, 3.892, 9.917], [2.005, 0.665, 4.871], [4.602, 10.665, 7.809], [4.385, 5.647, 0.548], [5.29, 3.059, 2.442], [2.192, 4.104, 5.727], [10.62, 0.344, 11.064], [0.729, 5.751, 2.661], [6.44, 1.064, 5.558], [2.281, 7.877, 5.83], [9.502, 7.759, 1.828], [9.839, 2.064, 6.806], [6.135, 4.64, 7.0], [7.587, 6.459, 9.925]], "Ge": [[4.201, 7.422, 8.733], [3.58, 8.352, 2.467], [6.418, 8.944, 1.595], [2.464, 1.847, 9.957]], "O": [[4.075, 7.372, 3.941], [0.075, 6.912, 0.974], [3.621, 8.625, 9.865], [2.049, 2.705, 4.069], [7.653, 5.976, 7.742], [10.739, 1.749, 9.44], [0.564, 10.065, 9.276], [2.764, 6.911, 1.555], [8.853, 3.718, 11.269], [4.88, 9.665, 2.786], [6.161, 10.811, 9.304], [6.094, 3.297, 0.55], [4.093, 0.884, 1.798], [0.83, 4.767, 8.156], [2.324, 0.848, 8.554], [7.538, 3.366, 5.965], [4.236, 4.572, 5.028], [4.869, 8.312, 7.349], [2.593, 5.966, 10.468], [1.939, 0.832, 11.306], [0.622, 1.375, 6.574], [11.09, 10.286, 4.373], [9.56, 3.881, 8.137], [7.548, 8.278, 0.156], [5.342, 6.283, 9.407], [1.567, 5.971, 4.903], [9.727, 5.956, 5.996], [6.345, 3.455, 8.887], [6.466, 6.325, 5.279], [2.064, 8.847, 3.578], [1.869, 3.44, 10.263], [10.989, 2.33, 1.052], [2.061, 10.284, 6.703], [7.449, 8.401, 8.902], [5.102, 1.435, 7.354], [10.745, 7.29, 3.651], [3.595, 3.729, 8.137], [5.113, 7.746, 1.39], [4.284, 0.573, 4.668], [6.201, 10.343, 0.496], [5.774, 5.224, 2.624], [6.245, 10.395, 6.38], [9.155, 8.732, 5.673], [2.695, 9.443, 1.172], [10.401, 3.272, 5.163], [1.296, 0.259, 2.663], [10.713, 9.528, 1.637], [2.929, 6.515, 7.85], [9.08, 10.324, 9.902], [10.43, 10.693, 7.174], [4.242, 1.808, 10.108], [8.743, 0.382, 5.196], [0.268, 8.011, 6.511], [6.542, 0.581, 3.203], [8.544, 2.619, 2.806], [7.753, 9.117, 2.724], [3.511, 3.941, 1.633], [9.765, 6.454, 9.16], [10.123, 4.753, 2.381], [8.624, 0.87, 0.58]], "Ti": [[5.11, 5.919, 4.159], [7.353, 9.8, 10.203], [0.966, 11.194, 7.753], [2.395, 4.919, 8.904], [0.671, 9.92, 2.884]]}}, "run_times": ["melt and quench on the learned potential PET-MAD-S 1.6 (with VASP's single points, to correct its pressure), 6 runs (97 to 102 atoms): 3,873 to 8,598 s each on 4 vCPUs (AMD EPYC, Intel Xeon).", "r²SCAN+rVV10 relaxation in VASP, 6 runs (97 to 102 atoms): 959 to 3,619 s each on 16 vCPUs (AMD EPYC, Intel Xeon).", "r²SCAN response to a field in VASP, 4 runs (100 to 102 atoms): 1,345 to 3,629 s each on 16 vCPUs (AMD EPYC, Intel Xeon).", "r²SCAN response to a field in VASP (again, by damped steps, as the Born charges had missed their sum rule), with no result, 2 runs: 3,222 to 5,536 s each on 16 vCPUs (AMD EPYC).", "r²SCAN+rVV10 elastic constants in VASP, 6 runs (97 to 102 atoms): 1,302 to 4,003 s each on 16 vCPUs (AMD EPYC, Intel Xeon).", "HSE06 levels in VASP, 4 runs (100 to 102 atoms): 202 to 445 s each on 16 vCPUs (Intel Xeon).", "r²SCAN optical spectrum in VASP, 4 runs (100 to 102 atoms): 637 to 910 s each on 16 vCPUs (AMD EPYC, Intel Xeon).", "r²SCAN response to a field in VASP (again, by damped steps, as the Born charges had missed their sum rule), 2 runs (102 atoms): 2,002 to 3,372 s each on 16 vCPUs (AMD EPYC, Intel Xeon).", "r²SCAN+rVV10 force constants in VASP, 2 runs (102 atoms): 1,437 to 1,866 s each on 16 vCPUs (AMD EPYC)."]}